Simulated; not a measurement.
{"formula": "MgHg3Se4", "space_group": "I-42m", "property": "phonon spectrum", "method": {"name": "harmonic phonons by finite displacements in r²SCAN+rVV10", "program": "The DFT code for the forces and phonopy 4.13 for the interpolation, with our own scripts for the force constants and sums", "known_error": "In our tests of r²SCAN on insulators without moments, the highest optical frequency at Γ, without any longitudinal shift, was typically 1.3% from the measured one (91 crystals) and the entropy at 298 K 1.2% (62), with nine in ten within about 6 and 4%, but one soft polar mode was 30% too low."}, "notes": ["The force constants are from frozen waves at 4 distinct wavevectors, on a superlattice that is at least 12 Å across. The softest waves were calculated again with more k-points.", "The band gap in r²SCAN+rVV10 is too small for Born charges, so the LO–TO splitting is left out near Γ, and the top of each band of modes may be too low. So may the highest frequency, and any gap between the bands may be too wide or not be real.", "The sums over the modes are given whether or not the crystal survives to each temperature, and leave out anharmonicity and thermal expansion.", "An instability between the calculated wavevectors could be missed, as could a weak one to a uniform strain.", "The Debye temperature is that of a Debye spectrum with the same mean frequency, and can lie far from the usual one, which rests on the sound waves.", "The dispersion's lines are in the reciprocal axes of the conventional cell, and run from Γ up to the wave that doubles the primitive cell. A point with * is interpolated, which is least sure for the lowest branches, and can make a real mode imaginary. Without the LO–TO splitting, its longitudinal modes may be too low at ζ = 0, and any interpolated point is less sure.", "Wavevectors q are in the reciprocal axes of the conventional cell.", "The values leave out spin–orbit coupling."], "caution": "Some of these results are doubtful; see the notes after them.", "values": {"has_imaginary_modes": null, "highest_frequency_cm-1": 293, "optical_frequencies_at_gamma_cm-1": [16, 16, 19, 38, 42, 42, 111, 111, 116, 151, 151, 155, 163, 164, 168, 168, 171, 181, 278, 278, 283], "frequencies_at_zone_boundary_cm-1": {"q = (0, 0, 1)": [7, 13, 13, 20, 20, 32, 43, 43, 67, 108, 126, 126, 149, 149, 162, 162, 166, 168, 169, 171, 174, 280, 280, 293], "q = (1/2, 1/2, 0)": [15, 16, 20, 21, 23, 36, 39, 46, 81, 114, 118, 119, 146, 146, 149, 157, 160, 165, 178, 178, 181, 278, 283, 286], "q = (1/2, 0, 1/2)": [20, 21, 24, 26, 28, 38, 46, 51, 73, 110, 118, 122, 145, 156, 159, 160, 163, 169, 169, 176, 178, 277, 283, 287]}, "dispersion_cm-1": {"(ζ, 0, 0)": {"ζ = 0": [0, 0, 0, 16, 16, 19, 38, 42, 42, 111, 111, 116, 151, 151, 155, 163, 164, 168, 168, 171, 181, 278, 278, 283], "ζ = 1/4*": [13, 16, 20, 22, 24, 35, 37, 49, 50, 113, 114, 119, 148, 153, 155, 161, 164, 167, 170, 171, 182, 278, 281, 281], "ζ = 1/2*": [13, 21, 25, 28, 29, 37, 46, 53, 71, 112, 115, 124, 147, 156, 157, 161, 163, 166, 171, 176, 179, 277, 283, 286], "ζ = 3/4*": [14, 15, 21, 27, 28, 38, 41, 49, 71, 109, 119, 127, 150, 152, 157, 162, 166, 168, 170, 174, 175, 280, 284, 288], "ζ = 1": [7, 13, 13, 20, 20, 32, 43, 43, 67, 108, 126, 126, 149, 149, 162, 162, 166, 168, 169, 171, 174, 280, 280, 293]}, "(ζ, ζ, 0)": {"ζ = 0": [0, 0, 0, 16, 16, 19, 38, 42, 42, 111, 111, 116, 151, 151, 155, 163, 164, 168, 168, 171, 181, 278, 278, 283], "ζ = 1/8*": [13, 15, 18, 19, 21, 27, 37, 41, 50, 112, 113, 118, 150, 150, 154, 161, 166, 166, 169, 172, 181, 279, 279, 282], "ζ = 1/4*": [15, 17, 23, 24, 27, 36, 38, 44, 65, 112, 116, 121, 148, 149, 157, 158, 161, 166, 174, 175, 181, 280, 281, 282], "ζ = 3/8*": [14, 17, 22, 23, 27, 36, 40, 45, 77, 111, 118, 122, 146, 151, 152, 152, 162, 165, 176, 179, 180, 280, 283, 284], "ζ = 1/2": [15, 16, 20, 21, 23, 36, 39, 46, 81, 114, 118, 119, 146, 146, 149, 157, 160, 165, 178, 178, 181, 278, 283, 286]}, "(0, 0, ζ)": {"ζ = 0": [0, 0, 0, 16, 16, 19, 38, 42, 42, 111, 111, 116, 151, 151, 155, 163, 164, 168, 168, 171, 181, 278, 278, 283], "ζ = 1/4*": [9, 9, 17, 17, 18, 21, 40, 41, 41, 113, 113, 116, 151, 151, 154, 163, 165, 167, 167, 173, 180, 278, 278, 284], "ζ = 1/2*": [15, 16, 16, 18, 18, 31, 40, 40, 49, 114, 118, 118, 150, 150, 156, 164, 165, 165, 167, 176, 177, 279, 279, 288], "ζ = 3/4*": [10, 16, 16, 19, 19, 32, 42, 42, 62, 110, 124, 124, 149, 149, 162, 163, 163, 166, 169, 174, 175, 279, 279, 292], "ζ = 1": [7, 13, 13, 20, 20, 32, 43, 43, 67, 108, 126, 126, 149, 149, 162, 162, 166, 168, 169, 171, 174, 280, 280, 293]}}, "density_of_states": {"bin_width_cm-1": 20, "percent_of_modes": [7, 19, 8, 3, 0, 10, 3, 15, 20, 2, 0, 0, 0, 4, 9]}, "mean_frequency_cm-1": 124, "mean_frequency_by_element_cm-1": {"Mg": 245, "Hg": 57, "Se": 143}, "debye_temperature_of_the_mean_frequency_K": 237, "widest_gap_cm-1": 95, "branch_groups": [{"branches": 9, "range_cm-1": [0, 82], "kinetic_energy_percent": {"Hg": 77, "Se": 20}}, {"branches": 3, "range_cm-1": [108, 127], "kinetic_energy_percent": {"Se": 57, "Hg": 32, "Mg": 11}}, {"branches": 9, "range_cm-1": [145, 182], "kinetic_energy_percent": {"Se": 88, "Hg": 12}}, {"branches": 3, "range_cm-1": [277, 293], "kinetic_energy_percent": {"Mg": 80, "Se": 19}}], "zero_point_energy_meV_per_atom": 23.0, "vibrational_free_energy_meV_per_atom": {"50 K": 20, "100 K": 11, "200 K": -21, "298 K": -64, "600 K": -239, "1000 K": -531}, "vibrational_entropy_J_per_K_mol_atoms": {"50 K": 12.1, "100 K": 22.7, "200 K": 37.2, "298 K": 46.6, "600 K": 63.7, "1000 K": 76.3}, "isochoric_heat_capacity_J_per_K_mol_atoms": {"50 K": 11.9, "100 K": 18.6, "200 K": 22.8, "298 K": 23.9, "600 K": 24.7, "1000 K": 24.8}, "isochoric_specific_heat_at_298_K_J_per_g_K": 0.203, "mean_on_site_force_constant_N_per_m": {"Mg": 95, "Hg": 67, "Se": 110}, "rms_displacement_along_one_axis_at_298_K_Å": null, "rms_displacement_along_one_axis_at_0_K_Å": null, "rms_displacement_by_axis_at_298_K_Å": null}, "structure": {"cell": {"a": 6.089, "c": 12.171}, "sites": [["Mg", "2a", 0, 0, 0], ["Hg", "2b", 0, 0, 0.5], ["Hg", "4d", 0, 0.5, 0.25], ["Se", "8i", 0.2431, 0.2431, 0.1218]], "relaxed_in": "r²SCAN+rVV10", "starting_structure": "a calculated one from the Alexandria database"}, "ground_state": {"method": "r²SCAN+rVV10", "program": "dft", "energy_above_hull_meV_per_atom": 36, "magnetic_order": "none"}, "notes_on_the_results": {"notes": ["With so small a gap the electrons are smeared by 0.15 eV, as a metal's are, which can put some of them across it.", "The zone's boundary is listed only where a wave doubles the cell. The softest mode there has 85% of its kinetic energy on Hg and 15% on Se, and moves the atoms mostly along c. Hg moves furthest.", "A mode at Γ or on the zone's boundary is too soft, beside the calculation's noise, to be sure of its frequency or that it's real, so the displacements are unsettled and may be far off, and the sums at 50 to 200 K are less sure than the rest.", "The remaining notes are on the crystal's structure and ground state.", "In r²SCAN+rVV10, a gap as narrow as this crystal's is often half the real one, or less."]}, "run_times": {"this_property": ["r²SCAN+rVV10 single point (8 atoms, 8×8×8 k-mesh): 27 s on 4 vCPUs (AMD EPYC).", "r²SCAN+rVV10 single point, 59 runs: from 15 s (8 atoms, 1,024 k-points) to 2.4 min (16 atoms, 512 k-points) on 16 vCPUs (AMD EPYC), summing to 71 min.", "phonopy, phonon spectrum and thermal properties from given force constants (8 atoms): 2 s on 4 vCPUs (AMD EPYC).", "phonopy, phonon density of states from given force constants (8 atoms): 1 s on 4 vCPUs (AMD EPYC).", "phonopy, phonon dispersion from given force constants (8 atoms): 1 s on 4 vCPUs (AMD EPYC).", "Together these used 19 vCPU-hours."]}}